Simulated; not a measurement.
{"formula": "Hg2GeSiAs4", "space_group": "I-4", "property": "point defect", "of": {"defect": "O on As's site"}, "method": {"name": "r²SCAN+rVV10 supercell at one k-point, searched from several starting structures in PBEsol, corrected for its size, and set against HSE06's band edges", "program": "VASP 6.6.1, with our DFT code for the band edges and the permittivity, and pydefect 0.10.1 for the correction", "known_error": "Twenty donors' levels were 0.15 eV from measured ones on average, but the seven deeper than 0.1 eV were 0.4 off and the worst 1.4; formation energies were 0.5 eV off for Schottky and Frenkel pairs, nearly all in halides, and a like calculation of neutral oxygen vacancies was 0.8 eV off; those tests had no host whose gap r²SCAN closes."}, "notes": ["O₂ is taken as no richer than at 1000 K and 1 bar, and all else is at 0 K."], "caution": "Some of these results are doubtful; see the notes after them.", "structure": {"cell": {"a": 5.916, "c": 11.156}, "sites": [["Hg", "2a", 0, 0, 0], ["Hg", "2c", 0, 0.5, 0.25], ["Ge", "2b", 0, 0, 0.5], ["Si", "2d", 0, 0.5, 0.75], ["As", "8g", 0.2171, 0.2558, 0.6277]], "relaxed_in": "r²SCAN+rVV10", "starting_structure": "a calculated one from the Open Quantum Materials Database"}, "values": {"host_band_gap_eV": 0.09, "stable_charges": [1, 0], "transition_levels": [{"charges": "+1/0", "above_valence_band_eV": 0.09, "below_conduction_band_eV": 0.0, "kind": "shallow donor"}], "formation_energy_with_fermi_level_at_valence_band_top_eV": {"+1": 2.27, "0": 2.36, "-1": 2.86}, "formation_energy_with_fermi_level_in_mid_gap_eV": 2.32, "growth_for_these_energies": {"favours_the_defect": "most", "chemical_potentials_from_elements_at_0_K_eV": {"O": -4.43, "As": 0.0}, "in_equilibrium_with": ["the phases into which the crystal would decompose, in its place", "solid SiAs₂ from the Materials Project", "solid SiO₂ from the Materials Project"]}}, "ground_state": {"method": "r²SCAN+rVV10", "program": "our DFT code", "energy_above_hull_meV_per_atom": 47, "magnetic_order": "none"}, "notes_on_the_results": {"notes": ["Charges from +1 to −3 were calculated, in a supercell of 48 atoms whose images lie 10.9 Å apart. There, at one mean-value k-point, away from Γ, VASP relaxed 17 defect structures with PBEsol, and then, with r²SCAN+rVV10, the best at each charge that the defect held. A relaxation stops, often at its first step in the second functional, once it is predicted to gain under 4 meV more in the first or 8 meV in the second, and that gain is counted. One that runs out of steps may have up to 50 meV left. The size correction (after Kumagai and Oba) uses a static permittivity of 24, from our DFT code's perturbation theory with r²SCAN. That functional gives this crystal next to no gap, so the permittivity is a rough one, from a coarse k-mesh that avoids the points of high symmetry.", "Aligned by the mean electrostatic potential, HSE06's valence-band top lies 0.12 eV below r²SCAN+rVV10's, and its conduction-band bottom 0.05 eV below r²SCAN+rVV10's, whose gap is 0.02 eV with the supercell's settings. Since its bands meet or nearly do, r²SCAN+rVV10's edges needn't be the same states as HSE06's, so whatever rests on them is rough. Spin–orbit coupling is left out, and may narrow that gap by up to a few tenths of an eV. Unless it is said below, a deep level stays put while those edges move, so its depth changes by that edge's shift.", "The level (+1/0) is shallow: no deeper state of its electron was found by a search that began in PBEsol, and a hydrogen-like model with a calculated band mass of 0.067 free-electron masses binds it by under 0.01 eV. No negative state was found to be stable in the gap (though the crossing (+1/−1) lies only 0.20 eV inside the conduction band).", "At a charge of +1, it has 1 Si at 1.66 Å and 1 Ge at 1.91 Å, where As had 1 Si at 2.37 Å, 1 Ge at 2.44 Å and 2 Hg at 2.63 Å (of which 2 Hg are now 3.59 to 3.66 Å away), and lies 0.8 Å off the site.", "At a charge of −1 it or the atoms near it can rearrange, but the best such structure that was found misses being stable by 0.40 eV where it comes nearest: it has 1 Si at 1.64 Å and 1 Ge at 1.92 Å, where As had 1 Si at 2.37 Å, 1 Ge at 2.44 Å and 2 Hg at 2.63 Å (of which 2 Hg are now 3.50 Å away), and lies 0.9 Å off the site, and one Ge atom has moved 1.5 Å towards the defect's site.", "These energies put the crystal 47 meV per atom above its competing phases of other formulas, so it is taken as level with them, which narrows the chemical potentials' range or fixes them.", "With the Fermi level at the valence-band top, the formation energy is 3.86 eV at a charge of −2 and 4.76 eV at −3. By these runs those charges are never stable, and in a larger cell the defect may not keep them.", "The level (+1/0) lies so near the valence-band top that the charge +1 may not be stable. With so narrow a gap in r²SCAN the bands are far from parabolic, so the band mass is rough, and so is a shallow level's depth. Only the nearest neighbours are listed, so longer bonds may be left out.", "The remaining notes are on the crystal's structure and ground state.", "The ground state's bands, in r²SCAN+rVV10, touch or overlap only slightly, and that functional can close a real gap."]}, "run_times": {"this_property": ["Our DFT code, r²SCAN single point, 2 runs (8 atoms): 8 s (4×4×4 k-mesh) and 14 s (200 k-points) on 4 vCPUs (AMD EPYC).", "Our DFT code, r²SCAN single point with band energies, 5 runs (8 atoms): from 7 s (5×5×5 k-mesh, bands at 4 k-points) to 30 s (128 k-points, bands at 98 k-points) on 4 vCPUs (AMD EPYC), summing to 80 s.", "Our DFT code, r²SCAN single point with band energies (8 atoms, 128 k-points, bands at 545 k-points): 30 s on 16 vCPUs (AMD EPYC).", "Our DFT code, HSE06 single point with band energies, 4 runs (8 atoms, 75 k-points, bands at 3 k-points): 66 s to 1.8 min each on 16 vCPUs (AMD EPYC), summing to 5.3 min.", "Our DFT code, r²SCAN DFPT permittivity and Born charges with their ground state (8 atoms, 4×4×4 k-mesh): 3.0 min on 16 vCPUs (AMD EPYC).", "Our DFT code, r²SCAN DFPT Γ-point phonons with their ground state (8 atoms, 4×4×4 k-mesh): 11 min on 16 vCPUs (AMD EPYC).", "pydefect, finite-size charge corrections, 18 runs: 2 to 3 s each on 4 vCPUs (AMD EPYC), summing to 39 s.", "Its runs, timed or not, include those on the perfect crystal, and any on an element, but not those behind its hull of competing phases."]}}